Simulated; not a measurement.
{"formula": "PdSnSe4", "space_group": "C2/m", "property": "orbital make-up of the electronic states", "method": {"name": "r²SCAN+rVV10, with Löwdin's projections of the states", "program": "our DFT code", "known_error": "In our tests on 61 crystals, our DFT code and VASP agreed within 0.05 eV on a centre and 1 point on a share nine times in ten, but another choice of orbitals often changes a share by 10 to 60% of itself, and typically moves a centre by 0.1 eV, or by 0.3 for an early metal's d and 0.7 for a metal's p."}, "notes": ["Our DFT code projects the states on free atoms' orbitals, made orthogonal by Löwdin's method, and our own script averages over energy, so counts and shares are approximate.", "A shell's centre is the mean energy of the middle 80% of its filled states, over all its element's atoms, and its marks are the means around their 10% and 90% points. Its count includes its share of the bonds, so a formally empty shell has one too.", "Energies are from the valence-band top, and states are counted down to −12 eV, or −17 for Sn 5s, Sn 5p and Se 4p. A shell may have gaps between its marks, so its centre is a mean and needn't be a level. Weight in a distant band can pull a mark far out, and the centre too.", "The shares of the highest filled and the lowest empty state are means over any states that are degenerate with them. Those within 0.3 eV can differ, since a flatter band nearby can outweigh that state.", "The rest of the states lies in shells that aren't named, such as most elements' outer s, or in no orbital, as between the atoms. Most metals' empty p shells aren't projected on, so their neighbours' counts and shares take in part of that weight.", "These states are calculated without spin–orbit coupling, which would split Se 4p and Sn 5p."], "caution": "The crystal's structure or ground state is in some doubt; see the notes after the results.", "values": {"filled_shells": {"Pd 4d": {"electrons_per_atom": 8.7, "centre_eV": -4.27, "lower_mark_eV": -5.6, "upper_mark_eV": -2.5}, "Sn 5s": {"electrons_per_atom": 1.3, "centre_eV": -8.12, "lower_mark_eV": -14.2, "upper_mark_eV": -4.7}, "Sn 5p": {"electrons_per_atom": 2.1, "centre_eV": null, "lower_mark_eV": null, "upper_mark_eV": -2.1}, "Se 4p": {"electrons_per_atom": 4.3, "centre_eV": -3.13, "lower_mark_eV": -5.9, "upper_mark_eV": -1.1}}, "shares_within_0.3_eV_of_the_valence_band_top_percent": {"Se 4p": 93, "Pd 4d": 2, "Sn 5p": 1, "the rest": 3}, "shares_within_0.3_eV_of_the_conduction_band_bottom_percent": {"Se 4p": 66, "Pd 4d": 25, "Sn 5p": 2, "Sn 5s": 1, "the rest": 6}, "shares_of_the_highest_filled_state_percent": {"Se 4p": 97, "Sn 5p": 1, "the rest": 2}, "shares_of_the_lowest_empty_state_percent": {"Se 4p": 62, "Pd 4d": 27, "Sn 5p": 2, "Sn 5s": 1, "the rest": 7}}, "structure": {"cell": {"a": 11.631, "b": 3.782, "c": 6.48, "beta": 100.63}, "sites": [["Pd", "2a", 0, 0, 0], ["Sn", "2d", 0, 0.5, 0.5], ["Se", "4i", 0.1317, 0, 0.3571], ["Se", "4i", 0.3784, 0, 0.1062]], "relaxed_in": "r²SCAN+rVV10", "starting_structure": "a calculated one from the Open Quantum Materials Database"}, "ground_state": {"method": "r²SCAN+rVV10", "program": "our DFT code", "energy_above_hull_meV_per_atom": 0, "magnetic_order": "none"}, "notes_on_the_results": {"notes": ["Part of Sn 5p lies far down, among the s bands, which pull its lower mark down to −13.7 eV, and can pull its centre too, which comes out at −6.04 eV, so neither is given as a value.", "The remaining notes are on the crystal's structure and ground state.", "The crystal's relaxation began in space group P-1 with 6 atoms in the primitive cell, and ended within 0.03 Å of the higher symmetry of space group C2/m.", "In r²SCAN+rVV10, a gap as narrow as this crystal's is often half the real one, or less."]}, "run_times": {"this_property": ["Our DFT code, r²SCAN+rVV10 single point with density of states (6 atoms, 200 k-points, 1,440-point k-mesh for the density of states): 25 s on 16 vCPUs (AMD EPYC)."]}}